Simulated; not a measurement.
{"formula": "YRhPdAu", "space_group": "Pmmm", "property": "orbital make-up of the electronic states", "method": {"name": "r²SCAN, with Löwdin's projections of the states", "program": "our DFT code", "known_error": "In our tests on 61 crystals, our DFT code and VASP agreed within 0.05 eV on a centre and 1 point on a share nine times in ten, but another choice of orbitals often changes a share by 10 to 60% of itself, and typically moves a centre by 0.1 eV, or by 0.3 for an early metal's d and 0.7 for a metal's p."}, "notes": ["Our DFT code projects the states on free atoms' orbitals, made orthogonal by Löwdin's method, and our own script averages over energy, so counts and shares are approximate.", "A shell's centre is the mean energy of the middle 80% of its filled states, over all its element's atoms, and its marks are the means around their 10% and 90% points. Its count includes its share of the bonds, so a formally empty shell has one too.", "Energies are from the Fermi level, and states are counted down to −12 eV, or −17 for Y 4d. A shell may have gaps between its marks, so its centre is a mean and needn't be a level. Weight in a distant band can pull a mark far out, and the centre too.", "Densities of states are of both spins, and are converged to about 5%, except beside narrow peaks and in dips. Those at the Fermi level are averaged over about 0.1 eV, so beside a steep edge they take in its tail.", "The rest of the states lies in shells that aren't named, such as most elements' outer s, or in no orbital, as between the atoms. Most metals' empty p shells aren't projected on, so their neighbours' counts and shares take in part of that weight.", "The d shell of Y is wide enough to take in part of the neighbours' states, so its weight in the filled states and at the Fermi level can be too high.", "These states are calculated without spin–orbit coupling, which would split Au 5d."], "values": {"filled_shells": {"Y 4d": {"electrons_per_atom": 2.1, "centre_eV": -2.81, "lower_mark_eV": -5.3, "upper_mark_eV": -0.6}, "Rh 4d": {"electrons_per_atom": 8.5, "centre_eV": -1.6, "lower_mark_eV": -3.8, "upper_mark_eV": -0.5}, "Pd 4d": {"electrons_per_atom": 9.3, "centre_eV": -2.69, "lower_mark_eV": -4.6, "upper_mark_eV": -1.1}, "Au 5d": {"electrons_per_atom": 9.6, "centre_eV": -4.6, "lower_mark_eV": -5.3, "upper_mark_eV": -2.2}}, "states_at_the_fermi_level_per_eV_per_atom": 0.52, "mean_states_per_eV_per_atom_in_ranges_from_the_fermi_level": {"−1.5 to 0 eV": 1.19, "−0.3 to 0 eV": 0.69, "0 to 0.3 eV": 0.42, "0 to 1.5 eV": 0.18}, "shares_at_the_fermi_level_percent": {"Rh 4d": 46, "Y 4d": 15, "Pd 4d": 11, "Au 5d": 6, "the rest": 22}, "states_at_the_fermi_level_per_eV_per_atom_of_its_element": {"Y 4d": 0.32, "Rh 4d": 0.94, "Pd 4d": 0.23, "Au 5d": 0.12}}, "structure": {"cell": {"a": 3.931, "b": 4.164, "c": 4.255}, "sites": [["Y", "1a", 0, 0, 0], ["Rh", "1f", 0.5, 0.5, 0], ["Pd", "1d", 0.5, 0, 0.5], ["Au", "1g", 0, 0.5, 0.5]], "relaxed_in": "r²SCAN", "starting_structure": "a calculated one from the Alexandria database"}, "ground_state": {"method": "r²SCAN", "program": "our DFT code", "energy_above_hull_meV_per_atom": 9, "magnetic_order": "none"}, "notes_on_the_results": {"notes": ["Within 1.5 eV of the Fermi level the density of states, per eV and atom and averaged over about 0.1 eV, is highest (1.73) at the lower end of that range. Within 1.5 eV of the Fermi level it is lowest (0.082) at +0.90 eV."]}, "run_times": {"this_property": ["Our DFT code, r²SCAN single point with density of states (4 atoms, 648 k-points, 4,352-point k-mesh for the density of states): 36 s on 4 vCPUs (AMD EPYC)."]}}